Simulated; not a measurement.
{"formula": "Pr6Si4S17", "space_group": "P-1", "property": "electric field gradients and quadrupole couplings", "method": {"name": "r²SCAN", "program": "our DFT code", "known_error": "In our tests on 74 crystals, 83 quadrupole couplings of various elements lay typically 10% from the measured ones, and within 25% four times in five, though small ones can be far off."}, "notes": ["The gradients are for atoms at rest. Vzz is the tensor's principal value of largest size. A coupling is the size of eQVzz/h, for the isotope's tabulated quadrupole moment Q (Stone, IAEA, INDC(NDS)-0833, 2021). A site's number counts its element's sites in the structure's order.", "Any hyperfine field from the 4f moments of Pr is left out.", "The remaining notes are on the crystal's structure and ground state.", "Pr is calculated as trivalent, with its 4f electrons held in the core, so their moment and levels are left out. Its PAW file is pslibrary's, regenerated with an added f projector that was set by agreement with VASP.", "The gap in r²SCAN is usually too narrow, but the 4f levels that are left out, above all Pr's and Tb's, can really lie inside a wide gap, and make the real one narrower still."], "caution": "Some of these results are doubtful; see the notes after them.", "values": {"sites": {"Pr1": {"Vzz_1e21_V_per_m2": null}, "Pr2": {"Vzz_1e21_V_per_m2": null}, "Pr3": {"Vzz_1e21_V_per_m2": null}, "Pr4": {"Vzz_1e21_V_per_m2": null}, "Pr5": {"Vzz_1e21_V_per_m2": null}, "Pr6": {"Vzz_1e21_V_per_m2": null}, "Si1": {"Vzz_1e21_V_per_m2": -1.23, "asymmetry": 0.1}, "Si2": {"Vzz_1e21_V_per_m2": -1.89, "asymmetry": 0.91}, "Si3": {"Vzz_1e21_V_per_m2": 0.82, "asymmetry": 0.81}, "Si4": {"Vzz_1e21_V_per_m2": 1.36, "asymmetry": 0.17}, "S1": {"Vzz_1e21_V_per_m2": 9.35, "asymmetry": 0.57, "Vzz_axis": "towards a neighbouring Si", "isotope": "33S", "quadrupole_coupling_size_MHz": 15.7, "highest_NQR_line_MHz": 8.27}, "S2": {"Vzz_1e21_V_per_m2": 8.95, "asymmetry": 0.51, "Vzz_axis": "towards a neighbouring Si", "isotope": "33S", "quadrupole_coupling_size_MHz": 15.0, "highest_NQR_line_MHz": 7.83}, "S3": {"Vzz_1e21_V_per_m2": 9.46, "asymmetry": 0.14, "Vzz_axis": "towards a neighbouring Si", "isotope": "33S", "quadrupole_coupling_size_MHz": 15.9, "highest_NQR_line_MHz": 7.96}, "S4": {"Vzz_1e21_V_per_m2": 1.45, "asymmetry": 0.75, "Vzz_axis": "at 77° to its shortest bond (to Pr)", "isotope": "33S", "quadrupole_coupling_size_MHz": 2.44, "highest_NQR_line_MHz": 1.33}, "S5": {"Vzz_1e21_V_per_m2": 7.63, "asymmetry": 0.53, "Vzz_axis": "towards a neighbouring Si", "isotope": "33S", "quadrupole_coupling_size_MHz": 12.8, "highest_NQR_line_MHz": 6.69}, "S6": {"Vzz_1e21_V_per_m2": 9.14, "asymmetry": 0.5, "Vzz_axis": "towards a neighbouring Si", "isotope": "33S", "quadrupole_coupling_size_MHz": 15.3, "highest_NQR_line_MHz": 7.97}, "S7": {"Vzz_1e21_V_per_m2": 7.13, "asymmetry": 0.22, "Vzz_axis": "towards a neighbouring Si", "isotope": "33S", "quadrupole_coupling_size_MHz": 12.0, "highest_NQR_line_MHz": 6.03}, "S8": {"Vzz_1e21_V_per_m2": 8.5, "asymmetry": 0.19, "Vzz_axis": "towards a neighbouring Si", "isotope": "33S", "quadrupole_coupling_size_MHz": 14.3, "highest_NQR_line_MHz": 7.18}, "S9": {"Vzz_1e21_V_per_m2": 7.48, "asymmetry": 0.53, "Vzz_axis": "towards a neighbouring Si", "isotope": "33S", "quadrupole_coupling_size_MHz": 12.6, "highest_NQR_line_MHz": 6.56}, "S10": {"Vzz_1e21_V_per_m2": 7.91, "asymmetry": 0.37, "Vzz_axis": "towards a neighbouring Si", "isotope": "33S", "quadrupole_coupling_size_MHz": 13.3, "highest_NQR_line_MHz": 6.78}, "S11": {"Vzz_1e21_V_per_m2": 9.66, "asymmetry": 0.33, "Vzz_axis": "towards a neighbouring Si", "isotope": "33S", "quadrupole_coupling_size_MHz": 16.2, "highest_NQR_line_MHz": 8.26}, "S12": {"Vzz_1e21_V_per_m2": 8.42, "asymmetry": 0.32, "Vzz_axis": "towards a neighbouring Si", "isotope": "33S", "quadrupole_coupling_size_MHz": 14.1, "highest_NQR_line_MHz": 7.18}, "S13": {"Vzz_1e21_V_per_m2": 8.14, "asymmetry": 0.27, "Vzz_axis": "towards a neighbouring Si", "isotope": "33S", "quadrupole_coupling_size_MHz": 13.7, "highest_NQR_line_MHz": 6.92}, "S14": {"Vzz_1e21_V_per_m2": 9.45, "asymmetry": 0.64, "Vzz_axis": "towards a neighbouring Si", "isotope": "33S", "quadrupole_coupling_size_MHz": 15.9, "highest_NQR_line_MHz": 8.45}, "S15": {"Vzz_1e21_V_per_m2": 7.59, "asymmetry": 0.3, "Vzz_axis": "towards a neighbouring Si", "isotope": "33S", "quadrupole_coupling_size_MHz": 12.7, "highest_NQR_line_MHz": 6.47}, "S16": {"Vzz_1e21_V_per_m2": 8.68, "asymmetry": 0.38, "Vzz_axis": "towards a neighbouring Si", "isotope": "33S", "quadrupole_coupling_size_MHz": 14.6, "highest_NQR_line_MHz": 7.45}, "S17": {"Vzz_1e21_V_per_m2": 8.9, "asymmetry": 0.68, "Vzz_axis": "towards a neighbouring Si", "isotope": "33S", "quadrupole_coupling_size_MHz": 14.9, "highest_NQR_line_MHz": 8.02}}}, "structure": {"cell": {"a": 9.025, "b": 10.056, "c": 14.354, "alpha": 81.99, "beta": 86.97, "gamma": 89.36}, "sites": [["Pr", "2i", 0.0195, 0.2683, 0.4605], ["Pr", "2i", 0.0843, 0.58, 0.1661], ["Pr", "2i", 0.106, 0.8851, 0.8168], ["Pr", "2i", 0.3326, 0.9115, 0.3425], ["Pr", "2i", 0.3696, 0.5655, 0.6753], ["Pr", "2i", 0.4475, 0.2386, 0.0014], ["Si", "2i", 0.2311, 0.9379, 0.0989], ["Si", "2i", 0.2492, 0.9998, 0.584], ["Si", "2i", 0.251, 0.5601, 0.9232], ["Si", "2i", 0.2753, 0.5578, 0.3944], ["S", "2i", 0.0107, 0.8729, 0.1144], ["S", "2i", 0.016, 0.9942, 0.6225], ["S", "2i", 0.0427, 0.6478, 0.9523], ["S", "2i", 0.0679, 0.6439, 0.7215], ["S", "2i", 0.1086, 0.7, 0.3455], ["S", "2i", 0.1852, 0.4808, 0.5315], ["S", "2i", 0.2476, 0.1127, 0.1672], ["S", "2i", 0.257, 0.3862, 0.8521], ["S", "2i", 0.2964, 0.8088, 0.5416], ["S", "2i", 0.3017, 0.4122, 0.3032], ["S", "2i", 0.3075, 0.1328, 0.4621], ["S", "2i", 0.3204, 0.9815, 0.9574], ["S", "2i", 0.3402, 0.5013, 0.0564], ["S", "2i", 0.3543, 0.0301, 0.7061], ["S", "2i", 0.3671, 0.7835, 0.1662], ["S", "2i", 0.3826, 0.7114, 0.8395], ["S", "2i", 0.4816, 0.6529, 0.3977]], "relaxed_in": "r²SCAN", "starting_structure": "a calculated one from the Materials Project"}, "ground_state": {"method": "r²SCAN", "program": "our DFT code", "energy_above_hull_meV_per_atom": 6, "magnetic_order_without_4f_moments": "none"}, "notes_on_the_results": {"notes": ["In 10²¹ V/m², Vzz comes out as +8.75 (asymmetry 0.53) at Pr1, +4.6 (asymmetry 0.79) at Pr2, −7.74 (asymmetry 0.02) at Pr3, +6.92 (asymmetry 0.37) at Pr4, +13.2 (asymmetry 0.72) at Pr5 and −7.56 (asymmetry 0.99) at Pr6. That isn't given as a value, since the 4f electrons are frozen as a round shell, which leaves out their own gradient.", "By Löwdin's projections, S11's p orbital along the axis of Vzz holds 1.37 electrons, and the two across it 1.67 each on average; S14's p orbital along the axis of Vzz holds 1.38 electrons, and the two across it 1.68 each on average; S3's p orbital along the axis of Vzz holds 1.38 electrons, and the two across it 1.66 each on average. These counts move charge from anions to cations, so they compare only between sites with like neighbours, and to about 0.03 electron. In our tests such counts followed large changes of a gradient, but not always those of about 10%.", "Where the asymmetry is near 1, Vzz's sign and axis say little."]}, "run_times": {"this_property": ["Our DFT code, r²SCAN single point with electric field gradients (54 atoms, 32 k-points): 43 s on 16 vCPUs (AMD EPYC).", "Our DFT code, r²SCAN single point (54 atoms, 32 k-points): 67 s on 16 vCPUs (AMD EPYC).", "Together these used 29 vCPU-minutes."]}}